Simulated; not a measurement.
{"formula": "BaZnSi", "space_group": "C2/m", "property": "relaxed structure and formation energy", "method": {"name": "r²SCAN", "program": "dft", "known_error": "On alloys and other crystals with few anions or none in our tests, it missed measured formation enthalpies by 0.05 eV per atom and volumes by 1.5% on average. Its competing phases and elements may have used any of our builds. Put on one zero, their energies agreed within 0.13 meV per atom in nine of ten, but about one magnetic run in fifty ended in another state."}, "notes": ["The hull is built from a list of measured and predicted phases of these elements, in the same method. Most of those were relaxed by a learned potential and then loosely by DFT, which in a few left the potential's cell as it was.", "The states at the Fermi level are averaged over about 0.1 eV.", "The formation energy is relative to bcc Ba, hcp Zn and diamond Si."], "caution": "Some of these results are doubtful; see the notes after them.", "values": {"formation_energy_eV_per_atom": -0.357, "energy_above_hull_meV_per_atom": 111, "cohesive_energy_eV_per_atom": 3.08, "band_gap_eV": 0.0, "states_at_fermi_level_per_eV_per_atom": 0.11, "unenhanced_sommerfeld_coefficient_mJ_per_K2_per_mol_of_atoms": 0.26, "density_g_per_cm3": 5.24, "volume_Å3_per_atom": 24.36, "magnetic_order": "none", "dimensions_of_bonding": 3, "is_polar": false, "nearest_neighbours_Å": {"Si–Si": 2.44, "Zn–Si": 2.76, "Ba–Zn": 3.19}, "neighbours": {"Ba": "6 Zn at 3.19 to 3.72 Å, 6 Si at 3.28 to 3.55 Å and 3 Ba (2 at 3.77 and 1 at 3.99 Å)", "Zn": "3 Si (1 at 2.76 and 2 at 2.77 Å), 1 Zn at 3.03 Å and 6 Ba at 3.19 to 3.72 Å", "Si": "1 Si at 2.44 Å, 3 Zn (1 at 2.76 and 2 at 2.77 Å) and 6 Ba at 3.28 to 3.55 Å"}, "lowest_mixture_of_other_formulas": [{"formula": "Ba3ZnSi3", "space_group": "Imm2", "share_of_atoms": 0.412, "formation_energy_eV_per_atom": -0.492, "structure_is_from": "Alexandria"}, {"formula": "Ba3Zn2Si4", "space_group": "C2/m", "share_of_atoms": 0.353, "formation_energy_eV_per_atom": -0.494, "structure_is_from": "Alexandria"}, {"formula": "BaZn5", "space_group": "Cmcm", "share_of_atoms": 0.235, "formation_energy_eV_per_atom": -0.26, "structure_is_from": "the Materials Project"}], "energy_above_that_mixture_meV_per_atom": 81}, "measured": ["Measured on BaZnSi (P63/mmc): volume 26.90 Å³/atom (diffraction)."], "structure": {"cell": {"a": 10.736, "b": 4.781, "c": 8.004, "beta": 134.63}, "sites": [["Ba", "4i", 0.0596, 0, 0.3136], ["Zn", "4i", 0.3296, 0, 0.2425], ["Si", "4i", 0.3523, 0, 0.9197]], "relaxed_in": "r²SCAN", "before_relaxation": {"source": "a guess, made by putting other elements into a known structure and scaling its cell", "space_group": "C2/m", "cell": {"a": 11.125, "b": 4.795, "c": 7.821, "beta": 134.32}, "sites": [["Ba", "4i", 0.0449, 0, 0.2951], ["Zn", "4i", 0.3415, 0, 0.2751], ["Si", "4i", 0.3398, 0, 0.9003]]}}, "notes_on_the_results": {"notes": ["DFT reaches this structure both by itself and after a learned potential has taken the relaxation's first steps. No distortion of lower symmetry was looked for, except any that an order of spins or orbitals brings, so the crystal may be unstable against one.", "The crystal lies 111 meV per atom above another structure of this formula, a measured one (COD 1527803) in space group P6_3/mmc. That structure has a formation energy of −0.468 eV per atom and 26.8 Å³ per atom, and is listed with 6 atoms in its primitive cell. On its own mesh of k-points, that structure's gap is zero in r²SCAN.", "No lower state came from starting with parallel spins.", "It has no gap, as the valence and conduction bands overlap, by at least 0.59 eV."]}, "run_times": {"relaxation_and_ground_state": ["The learned potential PET-MAD, first guess at the structure, which DFT may not use (6 atoms): 12 s on 4 vCPUs (AMD EPYC).", "r²SCAN single point, 6 runs (6 atoms): from 11 s (60 k-points, spin-polarised) to 26 s (648 k-points) on 4 vCPUs (Intel Xeon), summing to 99 s.", "r²SCAN relaxation (6 atoms, 288 k-points, 7 steps): 11 s on 16 vCPUs (Intel Xeon).", "r²SCAN relaxation (6 atoms, 96 k-points, 6 steps): 16 s on 4 vCPUs (Intel Xeon).", "r²SCAN single point with band energies, 2 runs (6 atoms, 320 k-points): 7 s (bands at 390 k-points) and 17 s (bands at 1,428 k-points) on 16 vCPUs (Intel Xeon).", "r²SCAN single point with band energies (6 atoms, 320 k-points, bands at 25 k-points): 17 s on 4 vCPUs (Intel Xeon).", "Together these used 19 vCPU-minutes."]}}